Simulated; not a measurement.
{"material": "amorphous Ge₂₃In₁₈Se₅₂Te₇", "family": "selector and phase-change alloys", "design": {"base": "Se", "second": "Te", "second_percent": 7, "third": "In", "third_percent": 18, "fourth": "Ge", "fourth_percent": 23}, "nominal_atomic_percent": {"Ge": 23.0, "In": 18.0, "Se": 52.0, "Te": 7.0}, "method": "One cell of this glass, which learned potentials quenched from the melt and DFT then relaxed. One cell's values scatter about the glass's. The melts were cooled under a load, which was chosen to bring six trial glasses near their measured densities. So fast a quench leaves more disorder than a real glass has, and the composition may really crystallise or unmix. VASP then calculated the cells in r²SCAN+rVV10 at one k-point, without spin. A cell counts as relaxed if no force is over 0.15 eV/Å. A learned potential proposes how the ions follow a strain or a field, and directions in which it slides are pinned. That can leave one cell's modulus a fifth too high. The moduli are Voigt's averages, an upper bound. Neighbours are counted within 0.4 Å of the sum of their covalent radii but not across four-membered rings, and their means are over the atoms. The mean bond length averages each kind of bond's median. The formation energy is from the elements' crystals and molecules, whose runs had their own cutoff and k-meshes, with no correction. The electrons' responses are plain r²SCAN's. The spectrum is of independent electrons on a finer mesh, with the empty bands raised by HSE06's shift. Tauc's line is fitted where α is 100,000 to 400,000 per cm. The index is at 1550 nm, from that spectrum alone. The index leaves out the defects' absorption, below the Tauc gap or under 0.25 eV in r²SCAN. A nearly gapless cell's index can be a fifth from the others'.", "check_against_measurements": {"summary": "Against measurements on chalcogenide films and glasses, this method's mean error, and its root-mean-square error in a change, were: density 3% low and 4% (32 cases, and 1 with no value); Young's modulus 14% low and 20% (32 cases); index 7% high and 11% (18 cases); dielectric constant κ 4% high and 24% (8 cases, and 2 with no value); Tauc gap 22% low and 29% (27 cases). Over amorphous materials of all sorts, they were 1% high and 2% for 50 bond lengths, and 1% high and 13% for 53 coordination numbers. Between like materials the Tauc gap did no better than predicting no change. There were too few cases to judge dielectric constant κ. No formation energy or thermal conductivity was compared.", "properties": {"density": {"bar": "met", "least_change_taken_as_resolved": "10%"}, "Young's modulus": {"bar": "missed, with an error in a change of 20%, against a bar of 13% and 44% for predicting no change", "least_change_taken_as_resolved": "22%"}, "refractive index": {"bar": "missed, with an error in a change of 11%, against a bar of 3.5% and 22% for predicting no change", "least_change_taken_as_resolved": "13%"}, "mean bond length": {"bar": "missed, with an error in a change of 2.7% among films, against a bar of 2% and 22% for predicting no change", "least_change_taken_as_resolved": "4%"}, "mean coordination number": {"bar": "missed, with an error in a change of 13% (15% among films), against a bar of 10% and 69% for predicting no change", "least_change_taken_as_resolved": "17%"}}, "failed": {"Tauc gap, between like materials": "an error in a change of 29%, against a bar of 9% and 24% for predicting no change"}}, "atoms_in_the_cell": {"Ge": 23, "In": 18, "Se": 52, "Te": 7}, "density_g_per_cm3": 5.229, "youngs_modulus_gpa": 31.362, "mean_coordination": 3.38, "mean_bond_length_angstrom": 2.632, "formation_energy_ev_per_atom": -0.324, "static_dielectric_constant": 20.256, "refractive_index": 3.172, "tauc_gap_ev": 1.023, "bulk_modulus_gpa": 22.293, "shear_modulus_gpa": 12.391, "electronic_dielectric_constant": 9.441, "hse06_gap_between_levels_at_gamma_ev": 1.158, "failures": [], "structure_from_the_learned_potential": {"cubic_cell_side_angstrom": 14.029, "positions_angstrom": {"Ge": [[9.898, 8.288, 7.068], [5.123, 11.222, 4.597], [7.062, 6.555, 9.085], [2.074, 2.031, 7.178], [4.248, 2.272, 0.813], [7.538, 10.56, 11.799], [9.434, 8.913, 13.805], [13.005, 9.555, 1.606], [1.584, 1.749, 2.918], [2.687, 9.08, 9.419], [0.395, 10.691, 4.541], [5.719, 8.322, 0.056], [13.244, 3.334, 5.984], [8.887, 4.961, 5.122], [1.308, 9.104, 13.007], [1.612, 6.786, 5.659], [11.331, 0.845, 6.319], [11.907, 2.887, 2.619], [8.285, 1.682, 3.045], [11.145, 2.97, 12.602], [9.107, 13.397, 9.326], [13.336, 2.339, 9.843], [4.133, 5.754, 10.442]], "In": [[7.334, 0.75, 12.81], [2.751, 12.487, 8.01], [0.523, 1.646, 13.392], [2.949, 1.351, 10.761], [6.122, 11.034, 9.514], [3.038, 9.018, 2.169], [1.275, 12.289, 0.774], [13.278, 9.322, 7.411], [11.997, 7.929, 10.524], [4.983, 1.679, 4.192], [7.773, 8.507, 3.485], [8.736, 3.883, 10.546], [5.361, 4.368, 6.598], [4.543, 5.626, 3.213], [8.835, 11.697, 5.017], [5.655, 0.666, 7.863], [7.435, 12.039, 1.485], [12.157, 6.429, 13.551]], "Se": [[6.892, 2.267, 6.0], [10.665, 10.496, 6.833], [2.175, 3.408, 0.997], [13.82, 8.378, 4.927], [1.173, 0.393, 8.93], [11.238, 7.943, 1.47], [4.058, 13.634, 6.001], [1.286, 7.61, 8.246], [6.642, 13.086, 3.787], [7.576, 12.661, 7.667], [4.137, 10.158, 7.826], [5.119, 2.286, 12.63], [10.022, 7.155, 12.048], [13.904, 0.392, 1.68], [13.63, 0.998, 5.596], [4.008, 6.671, 0.868], [3.16, 10.564, 13.97], [11.297, 13.805, 8.459], [0.355, 11.709, 6.665], [6.001, 3.25, 2.101], [12.577, 3.909, 0.306], [5.701, 9.785, 2.193], [3.869, 8.164, 11.213], [9.539, 11.883, 11.079], [6.636, 6.099, 4.748], [11.714, 7.047, 8.034], [3.532, 7.874, 4.578], [4.887, 6.574, 8.074], [9.935, 7.319, 4.87], [10.96, 3.17, 6.663], [6.255, 12.285, 13.132], [2.202, 11.424, 3.257], [2.272, 13.842, 12.847], [7.83, 1.283, 10.18], [4.179, 2.786, 8.678], [4.599, 13.306, 9.934], [3.745, 0.351, 2.165], [13.267, 10.852, 13.688], [0.517, 4.018, 7.838], [1.163, 3.296, 11.355], [3.392, 3.837, 4.857], [10.185, 13.96, 4.477], [8.225, 8.599, 8.807], [6.563, 5.875, 11.29], [7.017, 9.882, 5.682], [8.893, 3.505, 13.12], [0.688, 7.922, 1.538], [13.918, 6.734, 11.724], [9.335, 10.59, 2.584], [12.467, 11.159, 3.301], [8.322, 4.823, 8.158], [11.458, 4.18, 10.577]], "Te": [[9.509, 4.125, 2.587], [9.194, 0.289, 0.852], [12.679, 10.65, 9.982], [13.556, 4.705, 3.832], [12.09, 0.65, 12.145], [7.901, 7.008, 0.952], [1.335, 10.999, 10.623]]}}, "structure_relaxed_by_dft": {"cubic_cell_side_angstrom": 14.052, "positions_angstrom": {"Ge": [[9.907, 8.255, 7.046], [5.072, 11.306, 4.639], [7.086, 6.564, 9.094], [2.102, 1.995, 7.18], [4.111, 2.336, 0.845], [7.718, 10.64, 11.78], [9.452, 8.986, 13.887], [13.021, 9.517, 1.644], [1.488, 1.754, 2.884], [2.727, 9.136, 9.436], [0.478, 10.658, 4.553], [5.745, 8.303, 0.073], [13.264, 3.37, 6.02], [8.899, 4.92, 5.185], [1.247, 9.105, 12.994], [1.637, 6.764, 5.718], [11.534, 0.706, 6.264], [12.034, 2.939, 2.659], [8.4, 1.494, 3.208], [11.16, 3.064, 12.609], [9.51, 13.852, 9.375], [13.268, 2.396, 9.81], [4.08, 5.773, 10.422]], "In": [[7.117, 0.682, 12.813], [2.802, 12.51, 8.063], [0.467, 1.621, 13.351], [2.976, 1.343, 10.761], [6.351, 11.101, 9.417], [3.048, 8.968, 2.129], [1.302, 12.286, 0.765], [13.264, 9.394, 7.404], [11.969, 7.927, 10.492], [5.027, 1.605, 4.203], [7.77, 8.589, 3.526], [8.513, 3.874, 10.684], [5.375, 4.348, 6.586], [4.543, 5.509, 3.191], [8.779, 11.856, 5.162], [5.788, 0.635, 7.966], [7.434, 12.073, 1.469], [12.147, 6.48, 13.551]], "Se": [[6.947, 2.276, 6.018], [10.653, 10.478, 6.879], [2.037, 3.466, 0.998], [13.894, 8.365, 4.929], [1.184, 0.373, 8.918], [11.223, 7.951, 1.508], [4.133, 13.623, 6.042], [1.274, 7.703, 8.28], [6.59, 13.172, 3.763], [7.783, 12.829, 7.75], [4.176, 10.189, 7.848], [4.984, 2.341, 12.704], [10.005, 7.219, 12.079], [13.863, 0.345, 1.608], [13.724, 1.091, 5.366], [4.021, 6.617, 0.854], [3.157, 10.515, 13.958], [11.683, 13.26, 8.005], [0.443, 11.716, 6.644], [5.939, 3.217, 2.115], [12.637, 3.982, 0.294], [5.697, 9.801, 2.198], [3.979, 8.195, 11.18], [9.597, 11.998, 11.122], [6.665, 6.05, 4.722], [11.777, 7.05, 7.986], [3.547, 7.806, 4.54], [4.91, 6.554, 8.051], [9.901, 7.282, 4.858], [11.018, 2.982, 6.805], [6.202, 12.242, 13.15], [2.242, 11.43, 3.223], [2.197, 13.817, 12.81], [7.331, 1.557, 10.333], [4.141, 2.752, 8.635], [4.614, 13.266, 10.0], [3.605, 0.388, 2.161], [13.293, 10.787, 13.721], [0.581, 3.991, 7.866], [1.142, 3.266, 11.34], [3.374, 3.768, 4.881], [10.307, 13.962, 4.357], [8.221, 8.625, 8.796], [6.534, 5.911, 11.311], [6.985, 9.978, 5.718], [8.993, 3.698, 13.25], [0.662, 7.88, 1.548], [13.93, 6.791, 11.731], [9.317, 10.669, 2.673], [12.529, 11.112, 3.359], [8.432, 4.869, 8.225], [11.453, 4.21, 10.57]], "Te": [[9.535, 3.971, 2.668], [9.096, 0.328, 0.772], [12.678, 10.662, 10.006], [13.399, 4.933, 3.986], [12.016, 0.696, 12.124], [7.941, 7.031, 1.021], [1.318, 10.993, 10.714]]}}, "run_times": ["melt and quench on a learned NEP in LAMMPS, and an anneal on PET-MAD-S 1.6, 6 runs (100 atoms): 1,147 to 1,335 s each on 4 vCPUs (AMD EPYC).", "r²SCAN+rVV10 relaxation in VASP, 6 runs (100 atoms): 540 to 1,270 s each on 16 vCPUs (AMD EPYC, Intel Xeon).", "r²SCAN response to a field in VASP, 4 runs (100 atoms): 925 to 2,789 s each on 16 vCPUs (AMD EPYC, Intel Xeon).", "r²SCAN+rVV10 force constants in VASP, 4 runs (100 atoms): 480 to 685 s each on 16 vCPUs (AMD EPYC, Intel Xeon).", "r²SCAN+rVV10 elastic constants in VASP, 6 runs (100 atoms): 755 to 1,058 s each on 16 vCPUs (AMD EPYC, Intel Xeon).", "HSE06 levels in VASP, 4 runs (100 atoms): 171 to 304 s each on 16 vCPUs (AMD EPYC, Intel Xeon).", "r²SCAN optical spectrum in VASP, 4 runs (100 atoms): 353 to 592 s each on 16 vCPUs (AMD EPYC, Intel Xeon)."]}